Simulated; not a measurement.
{"formula": "Ni2I3Br", "space_group": "C2/m", "property": "altermagnetism and spin splitting", "method": {"name": "r²SCAN+U+rVV10 (U = 2.4 eV on Ni)", "program": "dft", "known_error": "Its classing of a given order agreed with a second analysis for all 137 antiferromagnets in our tests, so it is as sure as the calculated order and structure."}, "notes": ["These values belong to the calculated collinear order, which may well not be the real one, and another order would have others.", "The values leave out spin–orbit coupling.", "The remaining notes are on the crystal's structure and ground state.", "A non-collinear magnetic order, of which none was calculated, may be lower.", "In our tests on five chlorides and bromides, the gap in r²SCAN with a U was up to 1.5 eV too narrow.", "With spin–orbit coupling a gap in r²SCAN+U+rVV10 is usually too narrow, so it needn't be nearer the real one than the gap without.", "r²SCAN+U+rVV10 can choose the wrong magnetic order, or give one to a crystal that really has none."], "caution": "The crystal's structure or ground state is in some doubt; see the notes after the results.", "structure": {"cell": {"a": 17.167, "b": 3.888, "c": 13.394, "beta": 129.65}, "sites": [["Ni", "4i", 0.247, 0, 0.1245], ["Ni", "4i", 0.2525, 0, 0.629], ["I", "4i", 0.1274, 0, 0.1917], ["I", "4i", 0.3681, 0, 0.5492], ["I", "4i", 0.3691, 0, 0.061], ["Br", "4i", 0.1495, 0, 0.7093]], "relaxed_in": "r²SCAN+U+rVV10 (U = 2.4 eV on Ni)", "starting_structure": "a calculated one from the Alexandria database"}, "values": {"is_altermagnet": false, "largest_spin_moment_within_a_sphere_μB": 1.55}, "ground_state": {"method": "r²SCAN+U+rVV10", "program": "dft", "energy_above_hull_meV_per_atom": 12, "magnetic_order": "antiferromagnetic"}, "notes_on_the_results": {"notes": ["In the calculated order, spins are parallel out to 6.75 Å, and opposed in all of the Ni1–Ni1 pairs at 6.85 Å and in all of the Ni1–Ni2 pairs at 6.93 Å. An element's sites are numbered as they come in the structure. The real crystal's pattern can be another.", "It isn't an altermagnet, since a translation takes one spin's atoms to the other's, which makes the two spins' bands the same at every k-point. None of the orders that were searched is one.", "The remaining notes are on the crystal's structure and ground state.", "The ground state's band edges weren't searched for again with spin–orbit coupling, so its gap with that may be too wide."]}}